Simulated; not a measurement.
{"material": "amorphous N₄₀Si₃₆W₂₄", "nominal_atomic_percent": {"N": 40.0, "Si": 36.0, "W": 24.0}, "how_its_cells_were_made": "The learned potential PET-MAD-S 1.6 cooled 6 melts of about 100 atoms (starting temperature 3100 to 3300 K) at 68 to 73 K/ps, with its pressure corrected to DFT's, to 45% of their starting temperature, and then to 300 K in a few ps. VASP, in r²SCAN at one k-point, without spin, then relaxed each glass's atoms and volume at 0 K. Springs keep nitrogen atoms from pairing while a cell is hot, so a real melt might lose that nitrogen as gas. So fast a quench leaves more disorder than a real glass has, and the composition may really crystallise or unmix. A quench can leave far fewer Si–N bonds than a sputtered film has.", "caution": "Some of these results are doubtful; see the notes after them.", "cell": "Number 4 of 6. One cell's values scatter about the glass's.", "atoms_in_the_cell": {"N": 40, "Si": 36, "W": 24}, "structure": {"method": "A learned potential's quench, relaxed in r²SCAN by VASP.", "cubic_cell_side_angstrom": 10.878, "positions_angstrom": {"N": [[3.52, 1.74, 4.95], [10.52, 5.14, 9.75], [0.41, 2.34, 8.9], [6.61, 1.93, 9.89], [2.19, 3.66, 0.41], [4.19, 1.38, 0.85], [8.74, 6.84, 8.61], [8.68, 1.2, 7.98], [8.41, 5.74, 0.87], [9.32, 0.74, 2.0], [5.4, 5.54, 0.77], [7.09, 4.71, 9.72], [8.8, 10.48, 5.97], [2.28, 10.35, 5.28], [8.51, 9.67, 9.13], [6.8, 7.7, 10.37], [6.47, 5.79, 7.09], [6.43, 3.01, 1.22], [9.11, 6.47, 5.99], [8.7, 3.96, 4.78], [4.35, 10.51, 3.18], [0.34, 2.2, 1.61], [6.4, 0.19, 7.67], [10.57, 10.2, 3.78], [6.56, 8.99, 4.71], [6.99, 3.15, 7.37], [9.85, 3.99, 7.19], [6.54, 0.11, 1.34], [4.66, 10.37, 9.92], [3.04, 2.36, 8.03], [1.67, 4.75, 8.43], [0.82, 8.74, 6.78], [9.02, 3.16, 0.13], [1.85, 0.57, 2.7], [6.52, 5.05, 3.24], [9.91, 0.66, 10.32], [10.45, 1.86, 4.42], [7.3, 8.46, 7.33], [4.58, 4.64, 8.74], [4.09, 3.76, 2.77]], "Si": [[4.79, 10.6, 8.17], [3.04, 0.39, 3.98], [0.91, 10.35, 7.86], [10.4, 5.37, 6.22], [8.03, 10.35, 7.52], [7.07, 1.65, 8.28], [7.37, 3.28, 10.65], [2.34, 7.87, 3.14], [1.99, 1.64, 9.25], [5.58, 4.25, 2.01], [5.86, 1.5, 0.55], [0.04, 0.96, 2.99], [8.51, 3.13, 6.37], [6.28, 4.48, 8.23], [0.12, 3.96, 8.5], [3.16, 4.87, 5.77], [0.28, 8.3, 10.61], [9.84, 1.77, 0.7], [7.92, 6.83, 7.07], [10.47, 3.63, 4.28], [9.36, 9.98, 10.57], [4.14, 5.83, 10.27], [8.65, 7.24, 1.83], [4.3, 3.17, 4.44], [1.5, 10.13, 1.38], [10.2, 1.03, 8.68], [6.92, 6.01, 10.84], [10.44, 6.74, 8.89], [9.02, 1.15, 5.22], [7.79, 0.22, 2.63], [3.11, 5.31, 2.79], [7.78, 8.18, 9.03], [5.01, 9.11, 3.85], [9.8, 4.7, 0.45], [3.16, 4.05, 7.91], [2.44, 7.52, 9.11]], "W": [[9.59, 7.04, 4.18], [2.52, 10.05, 9.8], [0.75, 4.26, 2.05], [2.96, 0.76, 6.87], [0.86, 8.99, 4.8], [9.89, 9.35, 1.99], [0.41, 6.92, 2.03], [5.7, 5.23, 5.19], [1.63, 5.4, 10.67], [2.98, 9.02, 7.11], [2.62, 7.89, 0.66], [4.72, 8.24, 9.65], [4.67, 7.26, 1.97], [2.4, 1.86, 0.9], [8.53, 5.02, 3.15], [4.43, 6.63, 7.53], [6.79, 8.82, 1.34], [1.21, 5.67, 4.42], [3.97, 7.02, 4.79], [1.5, 6.69, 7.03], [5.42, 8.69, 6.45], [4.45, 10.05, 1.12], [6.78, 7.19, 3.57], [8.52, 9.38, 4.28]]}}, "density": {"method": "The volume that VASP's r²SCAN gave after the learned potential's quench.", "known_error": "Against 31 measured amorphous metals it was 3% high on average, and its root-mean-square error in a change was 9%.", "g_per_cm3": 7.72}, "resistivity": {"method": "Calculated by the Kubo–Greenwood formula, in r²SCAN without spin, by our plane-wave PAW DFT code, at 500 eV on a shifted 3×3×3 mesh. The formula's delta function is broadened to a half-width of 0.1 eV at 1/e of its height. The conductivity is averaged over the axes. The structure is VASP's relaxed one, with no thermal motion, so the temperature enters only by the Fermi function. Spin–orbit coupling, localisation beyond the cell, and a real sample's impurities, voids and surfaces are left out.", "known_error": "Our check covered only alloys that are at least half metal, which this isn't. One paper's six films of Ta, W or Mo, with over half Si and N, came out at 0.4 to 1.1 of their measured values.", "cautions": ["Some of these results are doubtful; see the notes after them."], "at_300_k_microohm_cm": 1170.0, "at_other_broadenings_microohm_cm": {"0.05 eV": 1710.0, "0.2 eV": 801.0, "0.4 eV": 651.0}, "notes_on_the_results": {"cautions": ["In this cell, the program found no broadening at which the conductivity is level at 300 K.", "Halving or doubling the broadening changes it by over a fifth, so it isn't converged."]}}, "density_of_states": {"method": "Our sums over the same levels, in r²SCAN without spin, by our plane-wave PAW DFT code, each broadened by exp(−x²/s²) with s = 0.15 eV, and counting both spins.", "known_error": "It wasn't checked against measurements. A measured Sommerfeld coefficient is larger than the bare one, by the electrons' coupling to vibrations and spins.", "at_the_fermi_level_per_ev_and_atom": 0.18}, "notes_on_the_results": {"caution": ["Some or all of this alloy's cells have partly unmixed, into domains about as wide as a cell. So the values can depend on the cell's size, and needn't be a uniform glass's."]}, "run_times": ["r²SCAN ground state and Kubo–Greenwood sums in our DFT code (100 atoms): 118 s on 16 vCPUs (AMD EPYC)."]}